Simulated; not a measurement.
{"formula": "CsZnScTe2Se", "space_group": "Cmcm", "property": "refractive index and optical absorption", "method": {"name": "r²SCAN+rVV10 by independent particles, moved to HSE06's gap, without excitons, local fields, phonons or spin–orbit coupling", "program": "dft", "known_error": "In our tests on 54 crystals with direct gaps over 1.2 eV, it missed the refractive index measured below the gap by 3% on average, while Abbe numbers were about a quarter too high, and absorption near the edge was often only half the measured."}, "notes": ["If p, d or f levels of Te form a band edge, spin–orbit coupling mixes them, which can brighten a weak or forbidden transition, though not one that parity forbids, and can shrink the spread between polarisations.", "The onsets share the error of HSE06's gap. In our tests on 150 semiconductors to which it gave 1 to 4 eV, HSE06 missed the measured gap by 0.3 eV on average, and was up to about 1 eV too narrow in ionic ones.", "The remaining notes are on the crystal's structure and ground state.", "The gap in r²SCAN+rVV10 is typically 20 to 30% too narrow, by our tests.", "With spin–orbit coupling a gap in r²SCAN+rVV10 is usually too narrow, so it needn't be nearer the real one than the gap without."], "caution": "Some of these results are doubtful; see the notes after them.", "structure": {"cell": {"a": 4.155, "b": 16.461, "c": 10.866}, "sites": [["Cs", "4c", 0, 0.2646, 0.25], ["Zn", "4c", 0, 0.5379, 0.25], ["Sc", "4a", 0, 0, 0], ["Te", "8f", 0, 0.3785, 0.5465], ["Se", "4c", 0, 0.952, 0.25]], "relaxed_in": "r²SCAN+rVV10", "starting_structure": "a calculated one from the Open Quantum Materials Database"}, "values": {"refractive_index_at_long_wavelengths": 2.6, "electronic_permittivity": 6.79, "refractive_index_at_589_nm": 2.99, "refractive_index_at_589_nm_by_polarisation": {"along a": 3.28, "along b": 2.75, "along c": 2.99}, "birefringence_at_long_wavelengths": 0.229, "birefringence_at_589_nm": 0.539, "abbe_number": null, "onset_of_direct_absorption_at_1_per_μm_eV": 1.86, "onset_above_band_gap_eV": 0.05, "onset_of_direct_absorption_at_10_per_μm_eV": 2.3, "direct_absorption_at_589_nm_per_μm": 6.0, "efficiency_of_an_ideal_solar_cell_0.5_μm_thick_by_direct_absorption_percent": 25.3}, "ground_state": {"method": "r²SCAN+rVV10", "program": "dft", "energy_above_hull_meV_per_atom": 16, "magnetic_order": "none"}, "notes_on_the_results": {"notes": ["Every transition is moved up by 0.52 eV, which makes the least direct gap 1.82 eV, as in HSE06. That is also its band gap.", "The transition across r²SCAN+rVV10's least direct gap, at Γ, is weak: its Kane energy 2|p|²/m is 0.52 eV, as a mean over polarisations (1.6 along a, 0.00 along b and 0.00 along c). The first transition at that point whose mean Kane energy is 1 eV or more lies 0.48 eV higher.", "Some polarisation reaches 1 per μm at 1.83 eV, and at 2.32 eV all of them do, a spread of 0.49 eV. By axis, it is first reached at 1.83 eV along a, 2.29 eV along b and 2.32 eV along c.", "Up to 9 eV, the mean ε₂, smoothed by 0.1 eV, has peaks of 2.5 at 2.4 eV, 7.1 at 3.4 eV, 7.8 at 4.2 eV and 8.2 at 6.2 eV.", "Light of 589 nm lies above the direct gap, so the index there is the real part of a complex one, which we haven't tested and which can change fast with the wavelength. The mean index doesn't rise from 656 nm to 486, where it is 3.06 and 2.83, so it has no Abbe number.", "Sunlight (AM1.5G) offers 19.2 mA/cm² above the band gap of 1.82 eV, of which a film 500 nm thick on a mirror, with no reflection at its front, absorbs 18.1. With only the radiative loss of a perfect absorber with that gap, a film's efficiency would be 25.3%.", "Spin–orbit coupling, which is left out, narrows the least direct gap by 0.19 eV, and may move the onsets by as much. The absorption at 589 nm could then be much stronger."]}, "run_times": {"this_property": ["HSE06 single point with band energies (12 atoms, 60 k-points, bands at 3 k-points): 71 s on 16 vCPUs (Intel Xeon).", "r²SCAN+rVV10 single point with independent-particle optics (12 atoms, 81 k-points, 155 bands, k·p interpolation between the k-points): 2.7 min on 4 vCPUs (Intel Xeon).", "r²SCAN+rVV10 single point with independent-particle optics (12 atoms, 81 k-points, 1 k-point for the optics, 30 empty bands): 69 s on 4 vCPUs (Intel Xeon).", "Together these used 34 vCPU-minutes."]}}